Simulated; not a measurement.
{"subject": "Diffusion of one Al adatom on hydroxylated α-Al₂O₃(0001), with 15.3 bridging OH per nm²", "series": ["Adatoms on hydroxylated α-Al₂O₃(0001), with 15.3 bridging OH per nm², in which the adatom changes"], "substrate": "The cell has Al₄₉H₂₁O₈₄ and one adatom, in 12.58 × 12.58 Å at 120°, and is 23.0 Å high. The slab was cut from the bulk crystal, with 4 Al–O₃–Al layers, of which the lowest is held. Each outer Al was replaced by three H. Its back is bare. Its lattice constants are r²SCAN+rVV10's. Its hydroxyls are in one of three equivalent ordered patterns, so any difference between directions belongs to that pattern, and not to the threefold crystal. The clean slab was relaxed in each semilocal method, also from one random shake, which found nothing lower by over 0.02 eV.", "method": {"r²SCAN+rVV10": "Plane-wave PAW in the DFT code, with a cutoff of 570 eV (the middle of a smooth one), 2 × 2 k-points centred on Γ, Gaussian smearing of 0.01 eV extrapolated to zero, and a dipole correction. Spin is collinear, with a free moment. Each site and saddle is converged to 0.03 eV/Å on DFT's own forces, and each saddle's DFT curvature along its path is negative or nearly zero, unless a doubt says otherwise. Forces had an SCF tolerance of 1e-6 eV an atom, which is looser than the default. Each energy had the default, and the program's search for lower electronic states.", "rev-vdW-DF2": "Converged in the same way in the same cell, with a cutoff of 510 eV. Its points began at r²SCAN+rVV10's, and it had no search of its own for other sites or paths.", "PBEsol": "Converged in the same way in the same cell, with a cutoff of 510 eV. Its points began at r²SCAN+rVV10's, and it had no search of its own for other sites or paths.", "HSE06+D3(BJ)": "Single points on r²SCAN+rVV10's structures, at 510 eV, with the search for lower electronic states. D3 has its published weights, under which its coefficients can jump along a path, so the barriers are HSE06's without it. Only each route's highest saddle was repeated.", "search": "The learned potential PET-MAD-S v1.6.0, corrected to this case's 218 r²SCAN+rVV10 points, proposed the structures. From 16 unlike places it found 90 sites and traced 67 paths between sites. Exchange with the surface's atoms isn't covered. Every energy here is DFT's, but which sites a saddle joins, and the stability of each point in other directions, rest on that corrected potential. Two uncorrected potentials also relaxed starts on and between the surface's caps. DFT tried 4 proposals of theirs, which gave no site under the lowest until then. Routes that stop at a minimum beneath the surface weren't sought.", "left_out": "The energies have no zero-point or thermal part, and no spin–orbit coupling. The cell is neutral, and the surface has no defects but those named."}, "known_errors": ["Against 87 measured barriers on flat faces, mostly of metals, r²SCAN+rVV10's median error is 26% (0.08 eV), more often too high than too low, which misses our mark of 20%. Between cases that share an adatom or a substrate and differ by over 0.1 eV, it has the right order in 169 of 186 pairs, with a mean error of 47% of the mean difference. The measurements have errors too, and those of different laboratories sometimes differ severalfold. Only 9 of them aren't on metals (Ge(001), Si(001), TiO2(110), graphene), and there the median error is 31% (0.09 eV), or 26% in PBEsol.", "Against 26 measured adsorption energies of metal atoms, nearly all on metals, r²SCAN+rVV10's median error is 26% (0.53 eV; always guessing the measured median gives 15%), and it binds too strongly in 21. That misses our mark of 10%.", "A harder search from other starts, begun on another potential, was made for 19 random cases of this sort (4 slower ones, on the less symmetric faces above all, had not ended, and may do worse). It changed 1 of 18 barriers by over 0.03 eV (+0.12 eV), and 3 more had a value in only one of the searches. Rearranged structures are only met by chance, and it met one over 0.1 eV below the usual search's lowest in 4 of those cases. In one its lowest site was 0.1 eV (3%) lower.", "Thicker or wider slabs of this sort weren't tried with an adatom."], "meanings": "An adsorption energy is from the clean slab and the free atom, and is negative where the atom binds. A barrier for hopping is the highest saddle on the lowest route that was found from the adatom's lowest site to a copy of it, less that site's energy. A structure counts as rearranged, and not as a site, if an atom of the slab has left its place, or if the adatom lies over 2 Å below where it would touch the slab from above (by covalent radii). Hydrogen isn't counted in that height, and at a site the hydrogens may have turned, and one may have left its atom, by up to 4.2 Å.", "doubts": ["Some of these results are doubtful; see the notes after them."], "energies_eV": {"adsorption energy at the search's lowest site, which is only metastable": {"r²SCAN+rVV10": -1.262, "rev-vdW-DF2": -1.172, "PBEsol": -1.383, "HSE06+D3(BJ)": -1.314}, "adsorption energy in a structure with a surface bond to H opened": {"r²SCAN+rVV10": -3.415, "rev-vdW-DF2": -3.052, "PBEsol": -3.123}}, "not_found": ["r²SCAN+rVV10 has no barrier for hopping in the easiest direction, as its search ended with no route whose site and highest saddle it had both matched to converged ones."], "agreement_between_methods": ["The adsorption energy spans 0.211 eV among these 4 methods, or 16% of their mean size.", "The adsorption energy in a structure with a surface bond to H opened spans 0.363 eV among these 3 methods, or 11% of their mean size.", "They agree on the sign of each energy that more than one of them gives."], "sites_and_saddles_in_r²SCAN+rVV10": {"lowest site": {"nearest_neighbours_A": "1 O at 2.14, 1 O at 2.18, 1 H at 2.27, 1 H at 2.46, 1 H at 2.65, 1 H at 2.74, 1 O at 3.01, 1 O at 3.10, 1 Al at 3.20", "height_over_the_clean_slab's_outermost_atom_A": 0.95, "most_displaced_atom_of_the_slab_but_any_H_that_keeps_its_bond": "O, by 0.14 Å", "adatom's_Bader_charge_e": 0.36, "adatom's_Hirshfeld_moment_muB": 0.51, "cell's_moment_muB": 1.0, "highest_filled_and_lowest_empty_level_at_the_sampled_k_points_from_the_vacuum_eV": {"r²SCAN+rVV10": [-2.87, -1.55], "HSE06+D3(BJ)": [-2.94, -1.48]}, "atoms_around_the_adatom_A": "Al 0.00 0.00 0.00; O 0.73 -0.92 -1.79; O -0.84 1.00 -1.75; H -1.72 -1.17 -0.91; H 1.54 -0.37 -1.88; H 1.76 1.77 -0.91; H -1.66 1.49 -1.60; O -1.85 -1.46 -1.87; O 1.74 1.74 -1.89; Al -0.71 -0.45 -3.09; Al 0.22 2.18 -2.72; H -0.74 -3.14 -1.57; Al 1.14 -2.52 -2.70; H -3.41 1.31 -1.53; O 3.51 -0.51 -1.84; H 3.82 -0.75 -0.96; O 0.07 -3.62 -1.76; H 2.79 -2.78 -0.93; O 0.47 0.71 -3.97; O -0.32 3.63 -1.81"}, "structure with a surface bond to H opened": {"found": "Apart from the search, by a relaxation that began with the atom inside such a bond. Here one O–H bond has gone from 0.96 to 2.81 Å, with that H 1.64 Å from the adatom. Any other method relaxed this structure.", "nearest_neighbours_A": "1 H at 1.64, 1 O at 1.75, 1 O at 1.91", "height_over_the_clean_slab's_outermost_atom_A": 0.5, "most_displaced_atom_of_the_slab_but_any_H_that_keeps_its_bond": "H, by 2.01 Å, with its neighbours 1 Al at 1.64 Å", "adatom's_Hirshfeld_moment_muB": 0.66, "atoms_around_the_adatom_A": "Al 0.00 0.00 0.00; H -0.03 1.37 0.90; O -1.10 0.08 -1.36; O 1.40 0.40 -1.24; H -0.18 2.32 -0.50; H 2.10 1.08 -1.15; O 0.70 -2.16 -1.36; H 1.08 -2.48 -0.53; H -1.46 -2.03 -1.32; Al -0.03 1.02 -2.65; O -0.23 2.49 -1.45; Al 1.84 -1.09 -2.30; Al -2.64 0.48 -2.21; H -3.41 -0.91 -0.51; O 0.45 -0.59 -3.50; O -2.20 -2.66 -1.35; H -2.34 2.64 -1.34; H 3.53 -1.34 -0.50; O -3.09 2.02 -1.36; O 3.36 -1.54 -1.42; O -3.79 -0.64 -1.35; O -1.57 1.44 -3.54; O 2.45 3.11 -1.40"}}, "clean_surface": {"band_edges_on_a_Γ_centred_3x3_mesh_from_the_vacuum_eV": {"r²SCAN+rVV10": [-5.57, -0.57], "HSE06+D3(BJ)": [-6.32, -0.63]}, "the_same_at_the_k_points_of_the_adatom's_runs,_which_can_miss_the_edges": {"r²SCAN+rVV10": [-5.57, -0.57], "HSE06+D3(BJ)": [-6.32, -0.63]}}, "free_atom": {"moment_muB": {"r²SCAN+rVV10": 1.0, "rev-vdW-DF2": 1.0, "PBEsol": 1.0, "HSE06+D3(BJ)": 1.0}}, "notes_on_the_results": {"doubts": ["The search's lowest site opens no bond of the surface's caps. A separate start, with the atom inside one of the surface's bonds to H, ended with one O–H bond open, 2.15 eV lower in r²SCAN+rVV10. So any barriers are those of a metastable adatom, and the barrier to that reaction wasn't calculated.", "The search in r²SCAN+rVV10 stopped at its limit of paths or time, with rival routes untraced, so a barrier may be too high.", "For the lowest site, the program warned in HSE06+D3(BJ) that D3's coefficients switch near this geometry, which affects the adsorption energy."]}, "run_times": ["r²SCAN+rVV10 relaxation of a clean slab (154 atoms): 145 s on 16 vCPUs (AMD EPYC).", "search for sites and paths on the learned potential PET-MAD-S v1.6.0 (155 atoms): 15,923 s on 16 vCPUs (AMD EPYC).", "r²SCAN+rVV10 single points that steer the search in the DFT code, 24 runs (155 atoms): 106 to 699 s each on 16 vCPUs (AMD EPYC, AMD EPYC 9755, Intel Xeon, Intel Xeon 6975P-C).", "search for sites and paths on the learned potential PET-MAD-S v1.6.0, corrected to the DFT points so far, 6 runs (155 atoms): 20,158 to 23,721 s each on 16 vCPUs (AMD EPYC, Intel Xeon).", "r²SCAN+rVV10 points that settle a minimum, and its search for lower states, in the DFT code, 7 runs (155 atoms): 59 to 112 s each on one H100.", "r²SCAN+rVV10 single points that steer the search in the DFT code, 45 runs (155 atoms): 11 to 27 s each on one H100.", "r²SCAN+rVV10 points that settle a saddle, and its search for lower states, in the DFT code, 9 runs (155 atoms): 46 to 188 s each on one H100.", "search for sites between the caps, on the learned potential PET-MAD-S v1.6.0 (155 atoms): 165 s on 16 vCPUs (Intel Xeon).", "search for sites between the caps, on the learned potential PET-OMat-S v1.0.0 (155 atoms): 306 s on 16 vCPUs (AMD EPYC).", "r²SCAN+rVV10 single point of a clean slab, with the search for lower states, in the DFT code (154 atoms): 167 s on 16 vCPUs (AMD EPYC).", "r²SCAN+rVV10 states of a free atom in the DFT code (1 atoms): 332 s on 8 vCPUs (AMD EPYC).", "r²SCAN+rVV10 single point of a clean slab, for its band edges, in the DFT code (154 atoms): 8 s on one H200.", "rev-vdW-DF2 relaxation of a clean slab, 2 runs (154 atoms): 82 to 162 s each on 16 vCPUs (AMD EPYC, Intel Xeon).", "rev-vdW-DF2 points that settle a minimum, and its search for lower states, in the DFT code, 2 runs (155 atoms): 58 to 64 s each on one H100.", "PBEsol relaxation of a clean slab, 2 runs (154 atoms): 75 to 232 s each on 16 vCPUs (Intel Xeon).", "PBEsol points that settle a minimum, and its search for lower states, in the DFT code, 2 runs (155 atoms): 72 to 96 s each on one H100.", "rev-vdW-DF2 single point of a clean slab, with the search for lower states, in the DFT code (154 atoms): 185 s on 16 vCPUs (Intel Xeon).", "rev-vdW-DF2 states of a free atom in the DFT code (1 atoms): 164 s on 8 vCPUs (AMD EPYC).", "PBEsol single point of a clean slab, with the search for lower states, in the DFT code (154 atoms): 157 s on 16 vCPUs (Intel Xeon).", "PBEsol states of a free atom in the DFT code (1 atoms): 78 s on 8 vCPUs (AMD EPYC).", "HSE06+D3(BJ) single point of a clean slab, with the search for lower states, in the DFT code (154 atoms): 50 s on one H100.", "HSE06+D3(BJ) states of a free atom in the DFT code (1 atoms): 80 s on 8 vCPUs (AMD EPYC).", "HSE06+D3(BJ) single point of a clean slab, for its band edges, in the DFT code (154 atoms): 14 s on one H100.", "HSE06+D3(BJ) single points, with the search for lower states, in the DFT code (155 atoms): 43 s on one H100."]}